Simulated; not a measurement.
{"formula": "NiAuSn4", "space_group": "P2_1/c", "property": "plasma frequency and Fermi velocity", "method": {"name": "r²SCAN", "program": "The DFT code and BoltzTraP2 26.3.1", "known_error": "In our tests on 28 metals, its plasma frequencies missed the measured ones by 13% in the median and were mostly too high, most of all in the magnets Fe and FeSn, at 1.7 and 2.6 times the measured."}, "notes": ["BoltzTraP2 interpolated the bands from 4200 irreducible k-points. The sums over the Fermi surface are at 300 K, without spin–orbit coupling. The plasma frequency is Drude's, unscreened. All electrons are taken to have one mean free path λ, which isn't calculated. Correlations that make electrons heavier are left out.", "The remaining notes are on the crystal's structure and ground state.", "r²SCAN puts grey tin, the reference for Sn, about 0.1 eV per atom too far below white tin, the metal (against the real difference in Mehl et al., arXiv:2010.07168). So a metal's formation energy can be about 0.1 eV too high for each Sn atom, as our fit to measured intermetallics also finds, with a wide scatter. That changes its energy above the hull only where elemental Sn is a competing phase."], "values": {"plasma_frequency_eV": 4.18, "rms_fermi_velocity_1e5_m_per_s": 6.56, "resistivity_times_mean_free_path_1e-16_ohm_m2": 20.1, "lowest_plasma_frequency_eV": 3.6, "highest_plasma_frequency_eV": 4.97, "resistivity_times_mean_free_path_along_best_axis_1e-16_ohm_m2": 15.5, "resistivity_times_mean_free_path_along_worst_axis_1e-16_ohm_m2": 25.1}, "structure": {"cell": {"a": 6.503, "b": 6.537, "c": 6.615, "beta": 97.33}, "sites": [["Ni", "2a", 0, 0, 0], ["Au", "2d", 0.5, 0, 0.5], ["Sn", "4e", 0.0726, 0.1495, 0.6604], ["Sn", "4e", 0.3613, 0.6213, 0.6059]], "relaxed_in": "r²SCAN", "starting_structure": "a calculated one from the Alexandria database"}, "ground_state": {"method": "r²SCAN", "program": "dft", "energy_above_hull_meV_per_atom": 89, "magnetic_order": "none"}, "notes_on_the_results": {"notes": ["The plasma frequency is 4.97 eV at 3° from c, 3.84 along b and 3.60 at 3° from the normal to the bc plane, with a root mean square of 4.18. On their own k-mesh, these sums have 0.36 states per eV and atom at the Fermi level.", "The resistivity times λ is 15.5 × 10⁻¹⁶ Ω m² along c, 22.0 along b and 25.1 normal to the bc plane, with a harmonic mean of 20.1."]}, "run_times": {"this_property": ["r²SCAN single point with band energies, 13 runs (12 atoms, 160 k-points): from 14 s (bands at 87 k-points) to 61 s (bands at 777 k-points) on 16 vCPUs, summing to 9.3 min.", "BoltzTraP2, band interpolation and Boltzmann transport, 4 runs (12 atoms): from 5 s (7 bands, 87 irreducible k-points) to 26 s (9 bands, 1,554 irreducible k-points) on 4 vCPUs (AMD EPYC), summing to 50 s.", "BoltzTraP2, band interpolation and Boltzmann transport (12 atoms, 9 bands, 4,200 irreducible k-points): 50 s on 32 vCPUs (Intel Xeon).", "Together these used 3.0 vCPU-hours."]}}